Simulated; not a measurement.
{"formula": "Cr3Mn3B4", "space_group": "Amm2", "property": "relaxed structure and formation energy", "method": {"name": "r²SCAN", "program": "dft", "known_error": "On magnetic metals in our tests, it missed measured formation enthalpies by 0.08 eV per atom and volumes by 2% on average. Its competing phases and elements may have used any of our builds. Put on one zero, their energies agreed within 0.13 meV per atom in nine of ten, but about one magnetic run in fifty ended in another state."}, "notes": ["A learned potential took the relaxation's first steps, and DFT finished it. No distortion of lower symmetry was looked for, except any that an order of spins or orbitals brings, so the crystal may be unstable against one.", "The hull is built from a list of measured and predicted phases of these elements, in the same method. Most of those were relaxed by a learned potential and then loosely by DFT, which in a few left the potential's cell as it was.", "In our tests the cohesive energies of 22 transition metals missed by 0.4 eV per atom on average, and a compound carries its elements' errors in proportion.", "The states at the Fermi level are averaged over about 0.1 eV.", "A label such as Cr1 counts that element's sites, in the structure's order.", "Our list of phases has no other structure of this formula, so none was compared.", "r²SCAN puts the magnetic metals Cr, Fe and Co too low in energy beside many of their compounds, so one that has been made can seem unstable, most of all where that element is among its competing phases. In our tests, the formation energies of CoSb, Co₂P, Zr₂Co, HfCo₂, FeGe, FeSi and Cr₃Si lay about 0.1 to 0.2 eV per atom above measured ones, but those of Pt's alloys with Cr or Fe (CrPt₃, FePt, FePt₃ and Fe₃Pt) lay about as far below.", "r²SCAN can give a metal moments that are too large, or that the real one lacks, and can choose the wrong order."], "values": {"formation_energy_eV_per_atom": -0.331, "energy_above_hull_meV_per_atom": 35, "cohesive_energy_eV_per_atom": 4.82, "band_gap_eV": 0.0, "states_at_fermi_level_per_eV_per_atom": 0.36, "unenhanced_sommerfeld_coefficient_mJ_per_K2_per_mol_of_atoms": 0.85, "density_g_per_cm3": 6.74, "volume_Å3_per_atom": 8.97, "magnetic_order": "ferromagnetic", "kind_of_order_is_decided_in_this_method": true, "net_moment_μB_per_formula_unit": 7.01, "dimensions_of_bonding": 3, "is_polar": true, "nearest_neighbours_Å": {"B–B": 1.78, "Mn–B": 2.18, "Cr–B": 2.2}, "neighbours": {"Cr1": "6 B (2 at 2.20 and 4 at 2.22 Å), 5 Mn (4 at 2.50 and 1 at 2.73 Å) and 6 Cr (2 at 2.87, 2 at 2.89 and 2 at 2.94 Å)", "Cr2": "6 B (4 at 2.20 and 2 at 2.21 Å), 6 Mn (4 at 2.51, 1 at 2.88 and 1 at 2.89 Å) and 5 Cr at 2.74 to 2.94 Å", "Mn1": "6 B (4 at 2.18 and 2 at 2.20 Å), 6 Mn (4 at 2.53 and 2 at 2.94 Å) and 5 Cr (1 at 2.73, 2 at 2.88 and 2 at 2.89 Å)", "Mn2": "4 B (3 at 2.22 and 1 at 2.23 Å), 6 Cr (2 at 2.50 and 4 at 2.51 Å) and 4 Mn (2 at 2.53 and 2 at 2.94 Å)", "B1": "1 B at 1.78 Å, 6 Cr at 2.20 Å and 2 Mn at 2.22 Å", "B2 and B3": "1 B at 1.78 to 1.80 Å, 4 Cr at 2.20 to 2.22 Å and 4 Mn at 2.18 to 2.23 Å"}, "lowest_mixture_of_other_formulas": [{"formula": "MnB", "space_group": "Pnma", "share_of_atoms": 0.6, "formation_energy_eV_per_atom": -0.468, "structure_is_from": "the Materials Project"}, {"formula": "CrB", "space_group": "I4_1/amd", "share_of_atoms": 0.2, "formation_energy_eV_per_atom": -0.424, "structure_is_from": "the Materials Project"}, {"formula": "Cr", "share_of_atoms": 0.2}], "energy_above_that_mixture_meV_per_atom": 35}, "structure": {"cell": {"a": 2.943, "b": 7.822, "c": 7.795}, "sites": [["Cr", "2a", 0, 0, 0], ["Cr", "4d", 0, 0.1751, 0.3236], ["Mn", "2a", 0, 0, 0.6495], ["Mn", "4e", 0.5, 0.2483, 0.0726], ["B", "2b", 0.5, 0, 0.2102], ["B", "2b", 0.5, 0, 0.4391], ["B", "4e", 0.5, 0.1149, 0.8215]], "relaxed_in": "r²SCAN", "before_relaxation": {"source": "a calculated one from the Alexandria database", "space_group": "Amm2", "cell": {"a": 2.901, "b": 7.827, "c": 7.746}, "sites": [["Cr", "2a", 0, 0, 0], ["Cr", "4d", 0, 0.1739, 0.3264], ["Mn", "2a", 0, 0, 0.6499], ["Mn", "4e", 0.5, 0.2484, 0.0749], ["B", "2b", 0.5, 0, 0.2098], ["B", "2b", 0.5, 0, 0.444], ["B", "4e", 0.5, 0.1162, 0.8228]]}}, "notes_on_the_results": {"notes": ["The formation energy is relative to antiferromagnetic bcc Cr, antiferromagnetic δ-Mn (lower in r²SCAN than its usual form) and α-rhombohedral B.", "The relaxed crystal is itself among the listed phases, one from Alexandria."]}, "run_times": {"relaxation_and_ground_state": ["The learned potential PET-OMat, first guess at the structure, which DFT may not use (10 atoms): 9 s on 4 vCPUs (AMD EPYC).", "r²SCAN single point, 16 runs (10 atoms): from 16 s (450 k-points, light settings) to 76 s (448 k-points, spin-polarised, light settings) on 4 vCPUs (AMD EPYC), summing to 8.8 min.", "r²SCAN single point, 31 runs (spin-polarised): from 13 s to 28 s (both of those: 20 atoms, 256 k-points, light settings) on 16 vCPUs, summing to 9.6 min.", "r²SCAN relaxation, 4 runs (spin-polarised): from 17 s (10 atoms, 448 k-points, 6 steps) to 57 s (20 atoms, 200 k-points, 7 steps) on 16 vCPUs (AMD EPYC), summing to 2.4 min.", "r²SCAN single point (10 atoms, 448 k-points, spin-polarised, light settings): 95 s on 4 vCPUs (AMD EPYC).", "r²SCAN single point with band energies (10 atoms, 1,000 k-points, bands at 360 k-points, spin-polarised): 34 s on 16 vCPUs (AMD EPYC).", "Together these used 4.1 vCPU-hours."]}}